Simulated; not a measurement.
{"formula": "GeSi3", "space_group": "P-4m2", "property": "a dopant's or impurity's charge states, levels and formation energy", "of": {"defect": "As on Si's site", "site": ["Si", "2g", 0, 0.5, 0.2549]}, "series": ["Guests on Si's site in GeSi3 (P-4m2)", "As on Si's site in different crystals"], "results": {"r²SCAN": {"method": {"name": "r²SCAN supercell at one k-point, searched from several starting structures in PBEsol, corrected for its size, and set against HSE06's band edges, with the energies of the states that are stable or nearly so from a larger supercell of 96 atoms at four k-points", "program": "VASP 6.6.1 for the supercells and the alignment of the band edges, and our DFT code for the host's permittivities, gap in HSE06 and competing phases, with our own scripts for the search, the relaxations and the size correction", "known_error": "As it's run here, 16 levels of single donors were 0.12 eV from measured ones on average, or 39% of their mean depth. It gave no value for 4 more, which may be the harder ones. For impurities of all sorts it missed our pass mark in Ge, since it lacked over a fifth of the levels and it often mistook the change from one guest to another: 29 levels were 24% of the gap off on average, and mostly too high. The tests of the method as it's run here weren't blind: the calculation, and our rules for which values count, were refined after results on those cases had been seen, though nothing was fitted to them. With earlier builds and no larger supercell, a blind test missed our pass mark on 20 donors, whose depths were 0.15 eV from measured ones on average (75% of the mean depth). Formation energies were checked only for 8 interstitial 3d metals in Si, and were 0.43 eV (16%) from measured ones on average, and mostly too low.", "formation_energies": "They are VASP's, all raised by 0.01 eV, which is our DFT code's difference from it on single points at a charge of +1, each with its own elements. That is because VASP's PAW files here are lighter."}, "values": {"host_band_gap_in_HSE06_eV": 0.92, "stable_charges": [1, 0], "further_charges_may_be_stable": true, "transition_levels": [{"charges": "+1/0", "rests_on": "a hydrogen-like model with r²SCAN's band mass", "above_valence_band_eV": 0.9, "below_conduction_band_eV": 0.03, "kind": "shallow donor"}], "formation_energy_with_fermi_level_at_valence_band_top_eV": {"+1": -0.09, "0": 0.8}, "formation_energy_with_fermi_level_in_mid_gap_eV": 0.37, "growth_for_these_energies": {"favours_the_defect": "most", "chemical_potentials_from_elements_at_0_K_eV": {"As": -0.24, "Si": 0.0}, "in_equilibrium_with": ["the phases into which the crystal would decompose, in its place", "elemental Si", "solid SiAs (structure by analogy)"]}}, "bader_charges": {"method": "Bader's partition of r²SCAN's density in our DFT code, on VASP's structures and spins, in units of e. They are usually much smaller than formal charges.", "doubt": "For this defect, or for many in silicon, our DFT code warned of the partition, or left some electrons in basins without a nucleus. So all these charges may be far off.", "by_the_cell's_charge": {"+1": {"guest": -0.81, "atom_that_it_replaces": 0.17, "nearest_neighbours": [{"element": "Ge", "count": 2, "mean_charge": -0.2, "in_the_perfect_crystal": -0.38}, {"element": "Si", "count": 2, "mean_charge": 0.19, "in_the_perfect_crystal": 0.05}]}}}, "second_code": {"method": "Our DFT code repeated the stable states in r²SCAN as single points on VASP's structures and spins, with its own PAW files and its own energies of the elements. It then searched each for a lower electronic state, with the spin free and the atoms held. The structures, the band edges, any change in a larger supercell and any hydrogen-like estimate are taken from the first calculation, so those aren't checked.", "formation_energy_from_the_elements_in_mid_gap": {"VASP_eV": 0.12, "dft_eV": 0.12, "difference_as_percent": 8.7}, "search_by_charge": {"+1": "It found no state more than 0.05 eV lower."}}}, "HSE06": {"method": {"name": "HSE06 supercell at one k-point, with the atoms relaxed from where r²SCAN left them after a search in PBEsol, and corrected for its size, with r²SCAN's changes of energy in a larger supercell of 96 atoms at four k-points", "program": "Our DFT code, after the semilocal runs in VASP 6.6.1, with our own scripts for the search, the relaxations and the size correction", "known_error": "As it's run here, 19 levels of single donors were 0.10 eV from measured ones on average, or 32% of their mean depth. It gave no value for 1 more, which may be the harder ones. For impurities of all sorts it missed our pass mark in Ge, since it lacked over a fifth of the levels and it often mistook the change from one guest to another: 30 levels were 24% of the gap off on average, and mostly too high. The tests of the method as it's run here weren't blind: the calculation, and our rules for which values count, were refined after results on those cases had been seen, though nothing was fitted to them. With an earlier build of VASP, no larger supercell and the atoms held, a blind test missed our pass mark on 20 donors, whose depths were 0.13 eV from measured ones on average (59% of the mean depth)."}, "values": {"host_band_gap_eV": 0.91, "stable_charges": [1, 0], "further_charges_may_be_stable": true, "transition_levels": [{"charges": "+1/0", "above_valence_band_eV": 0.84, "below_conduction_band_eV": 0.08, "doubt": "One of its states may have a widely spread carrier, so it is less sure"}]}}, "DD-RSH-CAM": {"method": {"name": "DD-RSH-CAM supercell at one k-point, with the atoms relaxed from where r²SCAN left them after a search in PBEsol, and corrected for its size, with r²SCAN's changes of energy in a larger supercell of 96 atoms at four k-points", "program": "Our DFT code, after the semilocal runs in VASP 6.6.1, with our own scripts for the search, the relaxations and the size correction", "known_error": "As it's run here, 20 levels of single donors were 0.15 eV from measured ones on average, or 50% of their mean depth, and mostly too deep. For impurities of all sorts it missed our pass mark in Ge, since it lacked over a fifth of the levels and it often mistook the change from one guest to another: 30 levels were 23% of the gap off on average, and mostly too high. The tests of the method as it's run here weren't blind: the calculation, and our rules for which values count, were refined after results on those cases had been seen, though nothing was fitted to them. With an earlier build of VASP, no larger supercell and the atoms held, a blind test missed our pass mark on 17 donors, whose depths were 0.19 eV from measured ones on average (79% of the mean depth)."}, "values": {"host_band_gap_eV": 0.86, "stable_charges": [1, 0], "further_charges_may_be_stable": true, "transition_levels": [{"charges": "+1/0", "above_valence_band_eV": 0.74, "below_conduction_band_eV": 0.13, "doubt": "One of its states may have a widely spread carrier, so it is less sure"}]}}}, "agreement": "The functionals r²SCAN, HSE06 and DD-RSH-CAM agree that this defect can turn positive (a donor level), and that it is stable at a charge of +1 and 0. A level counts here however deep it is, and needn't dope the crystal. Further charges may be stable in each. The one level that can be compared is (+1/0): r²SCAN, HSE06 and DD-RSH-CAM put it 98%, 92% and 86% of the way up their gaps, and differ by 12% of the gap. In r²SCAN it is taken as shallow, with a hydrogen-like model's depth. These results aren't independent: the hybrids start from r²SCAN's structures and spins, or from each other's, and try no other charge, and r²SCAN takes HSE06's band edges.", "formation_energy_from_the_elements_in_mid_gap": {"about": "The guest comes from its element at 0 K, and any atom that it replaces returns to its own, so no compound limits their chemical potentials. The Fermi level is in the middle of HSE06's gap, and each method has its own lowest charge there. The elements have r²SCAN's structures and magnetic orders in each method, but for weak moments and moves worth under 0.05 eV, and any change that r²SCAN found in a larger supercell is added in each. Unless it's noted otherwise, the r²SCAN and rev-vdW-DF2 values are VASP's, shifted by our DFT code's difference from it on single points in r²SCAN. The HSE06 value comes from the same code and supercells as its levels, with no dispersion forces. The rev-vdW-DF2 value comes from single points in VASP on r²SCAN's structures and spins, at each charge within 0.5 eV of the lowest in r²SCAN. HSE06's and rev-vdW-DF2's formation energies haven't been checked against measurements.", "r²SCAN": {"program": "VASP, shifted towards our DFT code", "charge": 1, "energy_eV": 0.12}, "HSE06": {"program": "our DFT code", "charge": 1, "energy_eV": 0.1, "by_charge_with_fermi_level_at_valence_band_top_eV": {"+1": -0.35, "0": 0.48}}, "rev-vdW-DF2": {"program": "VASP, shifted towards our DFT code", "charge": 1, "energy_eV": 0.18}, "agreement": {"on_the_sign": "too near zero to tell", "spread_eV": 0.08, "spread_as_percent_of_the_mean_size": 60}}, "explaining_quantities": {"about": "These are for the first supercell, and the charges that came out stable, except those whose energy is only an estimate. Each functional relaxes from the last one's structure, and stops once it's predicted to gain under 8 meV more (16 in r²SCAN, after its first step), so distances may be a few hundredths of an Å off its own minimum, or still the last one's. One k-point can split bonds that should be equal, by as much as 6% for a soft centre in a narrow gap, and so a splitting of that size doesn't show a real distortion. A guest's move off its site may be false too. Orbitals are Kohn–Sham ones at the supercell's one k-point, which misses the band edges, and count from that functional's own valence-band top with no correction for the cell's charge, so they aren't transition levels. The nearest atoms needn't all be bonded.", "host_band_edges_on_r²SCAN's_structure_with_the_mean_potentials_aligned": {"r²SCAN": {"valence_band_top_eV": 0.0, "conduction_band_bottom_eV": 0.57}, "HSE06": {"valence_band_top_eV": -0.23, "conduction_band_bottom_eV": 0.69}}, "host_static_permittivity_in_r²SCAN_principal_values": [12.4, 12.4, 12.4], "r²SCAN": {"moments_and_shares": "within VASP's atomic spheres", "nearest_atoms_of_the_replaced_atom_Å": {"Si": [2.36, 2.36], "Ge": [2.39, 2.39]}, "by_charge": {"+1": {"no_atom_moved_in_this_functional": true, "nearest_atoms_Å": {"Si": [2.43, 2.43], "Ge": [2.48, 2.48]}, "guest_off_its_site_Å": 0.0, "largest_move_of_a_host_atom_Å": 0.09, "the_cell's_moment_μB": 0, "highest_filled_orbital": {"eV": -0.31, "percent_on_the_guest": 2}, "lowest_empty_orbital": {"eV": 1.01, "percent_on_the_guest": 12}}}}, "HSE06": {"moments_and_shares": "Hirshfeld's and Voronoi's, in our DFT code", "nearest_atoms_of_the_replaced_atom_Å": {"Si": [2.36, 2.36], "Ge": [2.39, 2.39]}, "by_charge": {"+1": {"no_atom_moved_in_this_functional": true, "nearest_atoms_Å": {"Si": [2.43, 2.43], "Ge": [2.48, 2.48]}, "guest_off_its_site_Å": 0.0, "largest_move_of_a_host_atom_Å": 0.09, "the_cell's_moment_μB": 0, "highest_filled_orbital": {"eV": -0.35, "percent_on_the_guest": 2}, "lowest_empty_orbital": {"eV": 1.38, "percent_on_the_guest": 4}}, "0": {"no_atom_moved_in_this_functional": true, "nearest_atoms_Å": {"Si": [2.44, 2.44], "Ge": [2.49, 2.5]}, "guest_off_its_site_Å": 0.02, "largest_move_of_a_host_atom_Å": 0.11, "the_cell's_moment_μB": 1, "moment_on_the_guest_μB": 0.04, "highest_filled_orbital": {"eV": 1.07, "percent_on_the_guest": 5}, "lowest_empty_orbital": {"eV": 1.42, "percent_on_the_guest": 4}}}}, "DD-RSH-CAM": {"moments_and_shares": "Hirshfeld's and Voronoi's, in our DFT code", "nearest_atoms_of_the_replaced_atom_Å": {"Si": [2.36, 2.36], "Ge": [2.39, 2.39]}, "by_charge": {"+1": {"no_atom_moved_in_this_functional": true, "nearest_atoms_Å": {"Si": [2.43, 2.43], "Ge": [2.48, 2.48]}, "guest_off_its_site_Å": 0.0, "largest_move_of_a_host_atom_Å": 0.09, "the_cell's_moment_μB": 0, "highest_filled_orbital": {"eV": -0.34, "percent_on_the_guest": 2}, "lowest_empty_orbital": {"eV": 1.31, "percent_on_the_guest": 4}}, "0": {"no_atom_moved_in_this_functional": true, "nearest_atoms_Å": {"Si": [2.44, 2.44], "Ge": [2.49, 2.5]}, "guest_off_its_site_Å": 0.02, "largest_move_of_a_host_atom_Å": 0.11, "the_cell's_moment_μB": 1, "moment_on_the_guest_μB": 0.04, "highest_filled_orbital": {"eV": 0.94, "percent_on_the_guest": 4}, "lowest_empty_orbital": {"eV": 1.35, "percent_on_the_guest": 4}}}}}, "structure": {"host": {"relaxed_in": "r²SCAN", "relaxed_by": "our DFT code", "cell": {"a": 3.886, "c": 5.493}, "sites": [["Ge", "1a", 0, 0, 0], ["Si", "1c", 0.5, 0.5, 0.5], ["Si", "2g", 0, 0.5, 0.2549]], "starting_structure": "an ordered model of a disordered alloy, made by putting other elements into a structure from the Materials Project or the Crystallography Open Database and relaxing it with the learned potential PET-OMat"}, "defect_in_r²SCAN": {"supercell_vectors_Å": [[-3.886, -7.771, -5.493], [3.886, -7.771, 5.493], [-7.771, 3.886, 5.493]], "the_16_nearest_atoms_from_the_guest_by_charge_Å": {"+1": [["Si", -1.99, 0.0, 1.39], ["Si", 1.99, 0.0, 1.38], ["Ge", 0.0, -2.01, -1.45], ["Ge", 0.01, 2.01, -1.45], ["Si", -1.93, -1.96, 2.69], ["Si", -1.93, 1.96, 2.7], ["Si", 1.94, 1.96, 2.69], ["Si", 1.94, -1.96, 2.69], ["Si", -3.89, 0.0, -0.01], ["Si", 3.9, 0.0, -0.02], ["Si", 0.0, 3.9, 0.02], ["Si", 0.0, -3.91, 0.02], ["Si", -1.97, -1.93, -2.82], ["Si", -1.97, 1.93, -2.82], ["Si", 1.97, -1.93, -2.82], ["Si", 1.97, 1.94, -2.82]]}}}, "notes": {"on all the methods": ["Charges from +1 to −1 were calculated, in a supercell of 48 atoms whose images lie 10.3 Å apart. There, at one mean-value k-point, away from Γ, VASP relaxed 26 defect structures with PBEsol, and then, with r²SCAN, the best at each charge that the defect held. A relaxation stops, often at its first step in the second functional, once it is predicted to gain under 4 meV more in the first or 8 meV in the second (16 after its first step), and that gain is counted. One that runs out of steps may have up to 50 meV left. The size correction (after Kumagai and Oba) uses a static permittivity of 12.4. Of the structures in PBEsol, 8 began from random distortions on the reported site, at charges of +1 and 0. Where PBEsol left other forms near the best there, the lowest few were relaxed in r²SCAN too. That stage found no clearly lower state that is counted. Each of two sites of Si had its own search through the charges. The numbers here are for the site Si2, on which the defect costs least in r²SCAN, to within 0.05 eV, at a charge of +1.", "At a charge of −1 the extra electrons spread widely from each of the search's usual starting structures that settled in PBEsol, whose conduction band lies too low. So three distorted starting structures were relaxed again at a k-point where that band lies 0.15 eV higher. None gave a settled structure with those electrons localised in the gap. A DX centre isn't ruled out.", "The levels on the other site are only for information, and are from r²SCAN's energies in the first supercell, counted from HSE06's valence-band top. On Si1 it costs 0.02 eV more in mid-gap, and has (+1/0) shallow, about 0.029 eV from the conduction-band bottom by a hydrogen-like model.", "Only the nearest neighbours are listed, so longer bonds may be left out.", "An element's sites are numbered in the order in which the structure lists them.", "Every value leaves out spin–orbit coupling, which in r²SCAN narrows the host's gap by 0.04 eV (7%).", "The host was relaxed with its symmetry kept. On a coarser k-mesh that both codes took, VASP's gap with the supercell's PAW files differs from our DFT code's in HSE06 by +0.010 eV (+1.1%), and in DD-RSH-CAM by +0.031 eV (+3.5%).", "DD-RSH-CAM's share of exact exchange comes from the electronic permittivity in r²SCAN, and wasn't made self-consistent. Fitted to the screening in the random-phase approximation on r²SCAN's bands, its inverse range is 1.23 Å⁻¹.", "The search can still miss a lower structure. In 91 settled defects of a random sample, twelve further random starting structures at each charge that they held lowered the least energy at some Fermi level by over 0.1 eV in 11, in r²SCAN's first supercell. The median of those falls was 0.4 eV (17% of the gap), and the largest 1.9 eV. Counting unstable charges too, 27 of 424 states fell by over 0.1 eV. This record's values include no such further random structures.", "To scale any error here, 0.1 eV is 11% of this crystal's gap in HSE06. The tests and other runs of ours that the methods' notes cite mostly used earlier builds of the programs."], "on r²SCAN": ["Aligned by the mean electrostatic potential, HSE06's valence-band top lies 0.23 eV below r²SCAN's, and its conduction-band bottom 0.12 eV above r²SCAN's, whose gap is 0.57 eV with the supercell's settings. Unless it is said below, a deep level stays put while those edges move, so its depth changes by that edge's shift.", "With r²SCAN, VASP also relaxed the states that are stable or nearly so in a larger supercell, of 96 atoms whose images lie 13.5 Å apart, and corrected them likewise. That changed their energies by 0.00 eV at +1 and −0.28 eV at 0. In that cell they and the perfect crystal were last relaxed with four k-points in place of one, which by itself changed their energies by up to 0.01 eV, except that a state with a trapped or a widely spread carrier kept one, and takes that change from a state without it. The results include those changes, while the structures are the first cell's. Any other charge takes the change of the nearest one that was repeated. Counting from the valence-band top, the first cell alone gave (+1/0) shallow, about 0.029 eV from the conduction-band bottom by a hydrogen-like model.", "The level (+1/0) is shallow: no deeper state of its electron was found by a search that began in PBEsol, and a hydrogen-like model with a calculated band mass of 0.33 free-electron masses binds it by roughly 0.029 eV.", "At a charge of +1, it has 2 Si at 2.43 Å and 2 Ge at 2.48 Å, where Si had 2 Si at 2.36 Å and 2 Ge at 2.39 Å.", "These energies put the crystal 8 meV per atom above its competing phases of other formulas, which is within the functional's error, so it is taken as level with them, which narrows the chemical potentials' range or fixes them.", "With the Fermi level at the valence-band top, the formation energy is 2.30 eV at a charge of −1. By these runs that charge is never stable, and in a larger cell the defect may not keep it.", "With the Fermi level less than 0.09 eV above the valence-band top its energy is below zero, so it would form until it had pushed the Fermi level back.", "The chemical potentials rest on energies at 0 K in r²SCAN, by our DFT code, of the elements, the host and any competing phases, each relaxed within its symmetry and searched for lower magnetic states in small cells. Those phases were picked from lists of known and predicted crystals by earlier calculations and learned potentials' estimates, so one may have been missed. Unmeasured cells that seem to be only the host with a little of the guest weren't counted.", "The potentials depend on a compound of which our lists have no measured structure. If it isn't really so stable, the defect would usually cost less."], "on HSE06": ["Our DFT code then relaxed the perfect cell and three of the defect's structures in HSE06, on the same lattice. The perfect cell's atoms hardly moved. The valence-band top and the gap of 0.91 eV are HSE06's by our DFT code for the crystal's own cell, whose atoms were relaxed likewise, but on a k-mesh and with its symmetry kept. That narrowed the gap by 0.01 eV.", "A carrier is widely spread in the hybrid. Such an electron's level is less sure.", "At each structure's end our DFT code searched for a lower electronic state, with the net spin free. The atoms were held in that search, so it can miss a state that is lower only once they have moved. For the states that count it found none more than 0.03 eV lower.", "With r²SCAN, VASP also relaxed the states that are stable or nearly so in a larger supercell, of 96 atoms whose images lie 13.5 Å apart, and corrected them likewise. That changed their energies by 0.00 eV at +1 and −0.28 eV at 0. In that cell they and the perfect crystal were last relaxed with four k-points in place of one, which by itself changed their energies by up to 0.01 eV, except that a state with a trapped or a widely spread carrier kept one, and takes that change from a state without it. HSE06 wasn't run in that cell, and its energies at those charges are given the same changes. Any other charge takes the change of the nearest one that was repeated.", "As the Fermi level rises through the gap, the defect's charge goes from +1 to 0. (+1/0) lies 0.84 eV above the valence-band top and 0.08 eV below the conduction-band bottom. No negative state was found to be stable in the gap (though the crossing (0/−1) lies only 0.47 eV inside the conduction band).", "Counting from the valence-band top, the study from r²SCAN's energies, in HSE06's gap of 0.92 eV on r²SCAN's structure, has (+1/0) shallow, about 0.029 eV from the conduction-band bottom by a hydrogen-like model.", "At a charge of +1, it has 2 Si at 2.43 Å and 2 Ge at 2.48 Å, where Si had 2 Si at 2.36 Å and 2 Ge at 2.39 Å. At a charge of 0, with one unpaired electron, it has 2 Si at 2.44 Å and 2 Ge at 2.49 Å, where Si had 2 Si at 2.36 Å and 2 Ge at 2.39 Å.", "The defect's own relaxation in HSE06 gained 0.00 eV at +1, 0.00 eV at 0 and 0.00 eV at −1. At a charge of 0 a carrier has a wide orbital, which in so small a cell gains up to 0.13 eV too much by exchange with itself, so it may be bound that much less."], "on DD-RSH-CAM": ["Our DFT code then relaxed the perfect cell and three of the defect's structures in DD-RSH-CAM, on the same lattice. The perfect cell's atoms hardly moved. The valence-band top and the gap of 0.86 eV are DD-RSH-CAM's by our DFT code for the crystal's own cell, whose atoms were relaxed likewise, but on a k-mesh and with its symmetry kept. That narrowed the gap by 0.03 eV. DD-RSH-CAM's share of exact exchange falls from 100% at short range to 8% at long range, which is the inverse of the crystal's electronic permittivity, and is half way between at 0.4 Å.", "A carrier is widely spread in the hybrid. Such an electron's level is less sure.", "At each structure's end our DFT code searched for a lower electronic state, with the net spin free. The atoms were held in that search, so it can miss a state that is lower only once they have moved. For the states that count it found none more than 0.03 eV lower.", "With r²SCAN, VASP also relaxed the states that are stable or nearly so in a larger supercell, of 96 atoms whose images lie 13.5 Å apart, and corrected them likewise. That changed their energies by 0.00 eV at +1 and −0.28 eV at 0. In that cell they and the perfect crystal were last relaxed with four k-points in place of one, which by itself changed their energies by up to 0.01 eV, except that a state with a trapped or a widely spread carrier kept one, and takes that change from a state without it. DD-RSH-CAM wasn't run in that cell, and its energies at those charges are given the same changes. Any other charge takes the change of the nearest one that was repeated.", "As the Fermi level rises through the gap, the defect's charge goes from +1 to 0. (+1/0) lies 0.74 eV above the valence-band top and 0.13 eV below the conduction-band bottom. No negative state was found to be stable in the gap (though the crossing (0/−1) lies only 0.42 eV inside the conduction band).", "Counting from the valence-band top, the study from r²SCAN's energies, in HSE06's gap of 0.9 eV, has (+1/0) shallow, about 0.029 eV from the conduction-band bottom by a hydrogen-like model.", "At a charge of +1, it has 2 Si at 2.43 Å and 2 Ge at 2.48 Å, where Si had 2 Si at 2.36 Å and 2 Ge at 2.39 Å. At a charge of 0, with one unpaired electron, it has 2 Si at 2.44 Å and 2 Ge at 2.49 Å, where Si had 2 Si at 2.36 Å and 2 Ge at 2.39 Å.", "The defect's own relaxation in DD-RSH-CAM gained 0.00 eV at +1, 0.00 eV at 0 and 0.00 eV at −1. At a charge of 0 a carrier has a wide orbital, which in so small a cell gains up to 0.16 eV too much by exchange with itself, so it may be bound that much less."]}, "run_times": ["HSE06 single point, with a search for lower states, in our DFT code (48 atoms): 65 s on 8 vCPUs (AMD EPYC).", "HSE06 relaxation, with a search for lower states, in our DFT code, 4 runs (48 atoms): 29 to 133 s each on 8 vCPUs (AMD EPYC).", "HSE06 band edges of the host in our DFT code (4 atoms): 4 s on 16 vCPUs (AMD EPYC).", "HSE06 relaxation of the host's own cell in our DFT code (4 atoms): 11 s on 8 vCPUs (Intel Xeon).", "HSE06 band edges of the host in our DFT code (4 atoms): 14 s on 8 vCPUs (Intel Xeon).", "DD-RSH-CAM single point, with a search for lower states, in our DFT code (48 atoms): 68 s on 8 vCPUs (AMD EPYC).", "DD-RSH-CAM relaxation, with a search for lower states, in our DFT code, 4 runs (48 atoms): 33 to 282 s each on 8 vCPUs (AMD EPYC, Intel Xeon).", "DD-RSH-CAM band edges of the host in our DFT code (4 atoms): 4 s on 16 vCPUs (AMD EPYC).", "DD-RSH-CAM relaxation of the host's own cell in our DFT code (4 atoms): 11 s on 8 vCPUs (AMD EPYC).", "DD-RSH-CAM band edges of the host in our DFT code (4 atoms): 12 s on 8 vCPUs (Intel Xeon).", "HSE06 single point of a reference in our DFT code, 2 runs (2 atoms): 7 to 28 s each on 8 vCPUs (AMD EPYC).", "r²SCAN single point, with a search for lower states, in our DFT code, 2 runs (48 atoms): 23 to 73 s each on 8 vCPUs (AMD EPYC, Intel Xeon).", "r²SCAN single point of a reference in our DFT code, 2 runs (2 atoms): 2 to 5 s each on 8 vCPUs (AMD EPYC)."]}